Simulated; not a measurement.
{"formula": "Sr4Pt", "space_group": "Pm-3m", "property": "electric field gradients and quadrupole couplings", "method": {"name": "r²SCAN", "program": "dft", "known_error": "In our tests on 74 crystals, 83 quadrupole couplings of various elements lay typically 10% from the measured ones, and within 25% four times in five, though small ones can be far off."}, "notes": ["The gradients are for atoms at rest. Vzz is the tensor's principal value of largest size. A coupling is the size of eQVzz/h, for the isotope's tabulated quadrupole moment Q (Stone, IAEA, INDC(NDS)-0833, 2021). A site's number counts its element's sites in the structure's order.", "Spin–orbit coupling is left out, which can move the gradients at and beside Pt. In our tests it moved some heavy elements' by next to nothing, and Bi's in Bi₂Se₃ by over half."], "caution": "The crystal's structure or ground state is in some doubt; see the notes after the results.", "values": {"sites": {"Sr1": {"Vzz_1e21_V_per_m2": 0.0}, "Sr2": {"Vzz_1e21_V_per_m2": -7.81, "asymmetry": 0.0, "Vzz_axis": "along ⟨100⟩ (towards a neighbouring Pt)", "isotope": "87Sr", "quadrupole_coupling_size_MHz": 57.6, "highest_NQR_line_MHz": 9.61}, "Pt": {"Vzz_1e21_V_per_m2": 0.0}}}, "structure": {"cell": {"a": 6.059}, "sites": [["Sr", "1a", 0, 0, 0], ["Sr", "3c", 0, 0.5, 0.5], ["Pt", "1b", 0.5, 0.5, 0.5]], "relaxed_in": "r²SCAN", "starting_structure": "a calculated one from the Alexandria database"}, "ground_state": {"method": "r²SCAN", "program": "dft", "energy_above_hull_meV_per_atom": 26, "magnetic_order": "none"}, "notes_on_the_results": {"notes": ["The remaining notes are on the crystal's structure and ground state.", "The crystal lies 26 meV per atom above another structure of this formula, one from Alexandria in space group Cmce."]}, "run_times": {"this_property": ["r²SCAN single point with electric field gradients, 2 runs (5 atoms): 14 s (864 k-points) and 22 s (2,048 k-points) on 4 vCPUs (Intel Xeon)."]}}